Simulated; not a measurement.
{"formula": "Mn7SiO12", "space_group": "I4_1/acd", "property": "relaxed structure and ground state", "method": {"name": "rVV10", "program": "VASP 6.6.1", "in_general": "The crystal is relaxed with density functional theory in VASP, a plane-wave PAW code, using rVV10, a nonlocal van der Waals functional, with spin. DFT starts from a learned potential's guess (PET-MAD or PET-OMat) where that lies near the starting structure, and from the starting structure too where the guess goes far. A few collinear magnetic orders are tried wherever a moment survives, and the relaxation keeps the starting symmetry unless such an order lowers it. All this is at 0 K, for perfectly ordered crystals, without zero-point energy, spin–orbit coupling or a Hubbard U. VASP gives the energies, forces and stresses, and our own optimiser moves the atoms and the cell, with the stress corrected for the finite cutoff.", "caveats": ["This functional's exchange is a GGA's, which makes a magnetic insulator's gap far too narrow, or closes it. In our test rev-vdW-DF2 gave NiCl₂ 1.0 eV, where HSE06 gave 4.2."]}, "notes": ["This functional's exchange is a GGA's, which makes a magnetic insulator's gap far too narrow, or closes it. In our test rev-vdW-DF2 gave NiCl₂ 1.0 eV, where HSE06 gave 4.2."], "structure": {"origin_choice": 2, "cell": {"a": 9.541, "c": 18.787}, "sites": [["Mn", "8b", 0, 0.25, 0.125], ["Mn", "16c", 0, 0, 0], ["Mn", "16e", 0.0346, 0, 0.25], ["Mn", "16f", 0.2316, 0.4816, 0.125], ["Si", "8a", 0, 0.25, 0.375], ["O", "32g", 0.0734, 0.1308, 0.9256], ["O", "32g", 0.0981, 0.1017, 0.6935], ["O", "32g", 0.147, 0.0697, 0.0563]], "relaxed_in": "rVV10", "starting_structure": "a measured one from the Crystallography Open Database", "before_relaxation": {"space_group": "I4_1/acd", "origin_choice": 2, "cell": {"a": 9.427, "c": 18.695}, "sites": [["Mn", "8b", 0, 0.25, 0.125], ["Mn", "16c", 0, 0, 0], ["Mn", "16e", 0.0337, 0, 0.25], ["Mn", "16f", 0.2326, 0.4826, 0.125], ["Si", "8a", 0, 0.25, 0.375], ["O", "32g", 0.078, 0.134, 0.9254], ["O", "32g", 0.105, 0.1003, 0.6961], ["O", "32g", 0.1452, 0.0734, 0.0568]]}}, "values": {"volume_Å3_per_atom": 10.69, "density_g_per_cm3": 4.7, "formation_energy_eV_per_atom": -1.969, "band_gap_eV": 0.17, "least_direct_gap_eV": 0.2, "magnetic_order": "ferrimagnetic", "net_spin_moment_μB_per_formula_unit": 0.0, "largest_atomic_spin_moment_μB": 3.91}, "measured": ["Measured at an unlisted temperature: a = 9.427 Å and c = 18.695 Å (Miletich et al., Physics and Chemistry of Minerals, 1998; COD 9006542). The relaxed volume is 2.9% larger. In the measured cell, the relaxed fractional coordinates put every atom within 0.09 Å of its measured place."], "notes_on_the_results": {"notes": ["Relaxed Mn₇SiO₁₂: space group I4_1/acd, 80 atoms in the primitive cell, 10.69 Å³ per atom, 4.70 g/cm³", "Neighbours: Mn1 has 8 O (4 at 2.13 and 4 at 2.57 Å). Mn2 and Mn4 have 6 O (4 at 1.88 to 2.00 and 2 at 2.28 to 2.29 Å) [MnO₆ octahedron, uneven bonds, angles 81 to 101°]. Mn3 has 6 O (2 at 1.92, 2 at 2.00 and 2 at 2.33 Å). Si has 4 O at 1.64 Å [SiO₄ tetrahedron]. O1 has 1 Si at 1.64 Å and 3 Mn (1 at 2.00, 1 at 2.28 and 1 at 2.33 Å). O2 has 4 Mn at 1.92 to 2.29 Å. O3 has 4 Mn (3 at 1.88 to 2.00 and 1 at 2.57 Å). The shortest Mn–Mn distance is 3.13 Å and Mn–Si 3.35 Å.", "Formation energy: −1.969 eV per atom, from antiferromagnetic γ-Mn (space group I4/mmm, not its usual form), Si (space group Fd-3m) and O₂ molecules.", "Magnetism: undecided, since a doubled cell would be over our limit of 80 atoms, and so no order that alternates from cell to cell was tried. The results here are for the lowest order that was found without doubling the cell, which is ferrimagnetic, with no net moment. Its opposed Mn moments are equal, as in an antiferromagnet, and it counts as ferrimagnetic only because the cell that was calculated lacks the symmetry that relates their sites in the structure above. Spins are parallel out to 3.15 Å, and opposed in half of the Mn2–Mn4 pairs at 3.23 Å and in half of the Mn3–Mn4 pairs at 3.24 Å. The moments within atomic spheres, whose radii are about 0.4 of each atom's shortest bond and so grow with it, are Mn1 ±3.88; Mn2 ±3.08 and ±3.03; Mn3 ±3.10; Mn4 ±3.16; O1 ±0.10 and ±0.02; O2 ±0.05 and 0.01 μB.", "This is the lowest state found from 12 collinear starts. On the structure relaxed from parallel spins, rougher runs with fewer k-points give the states these energies in meV per Mn, by the share of pairs that are opposed: this order (none of Mn1–Mn4 at 3.12 Å, none of Mn2–Mn3 at 3.14 Å, half of Mn2–Mn4 at 3.24 Å and half at 3.50 Å), −30; none of Mn1–Mn4 at 3.12 Å, all of Mn2–Mn3 at 3.14 Å, all of Mn2–Mn4 at 3.24 Å and all at 3.50 Å, −28; none of Mn1–Mn4 at 3.12 Å, half of Mn2–Mn3 at 3.14 Å, all of Mn2–Mn4 at 3.24 Å and none at 3.50 Å, −21; all of Mn1–Mn4 at 3.12 Å, all of Mn2–Mn3 at 3.14 Å, none of Mn2–Mn4 at 3.24 Å and none at 3.50 Å, −19.3; parallel, 0. With each relaxed and with the full k-points, this state lies 37 meV per Mn below parallel spins. The list leaves out further states, from −19.2 up.", "This order shifts atoms by up to 0.02 Å, which is averaged out in the structure above. Before that averaging, half of Mn1 has 8 O (4 at 2.11 to 2.14 and 4 at 2.56 to 2.58 Å) and half has 8 O (4 at 2.12 to 2.14 and 4 at 2.53 to 2.59 Å).", "Band gap (rVV10): 0.17 eV, from the top of the valence bands at Γ in the spin of the negative moments to the bottom of the conduction bands at the zone-boundary point k = (0.5, 0, 0.5) in the other. The least direct gap within one spin is 0.20 eV, at the zone-boundary point k = (0.5, 0, 0.5). Here k is in the reciprocal axes of the conventional cell."]}, "run_times": {"this_calculation": ["The learned potential PET-OMat, first guess at the structure, which DFT may not use (80 atoms): 14 s on 4 vCPUs (AMD EPYC).", "VASP, rVV10 single point, 19 runs (80 atoms, spin-polarised): from 19 min (9 k-points, light settings) to 2.2 h (75 k-points) on 32 vCPUs, summing to 15 h.", "The learned potential PET-OMat, finite-difference Hessian to precondition DFT's relaxation, 5 runs (80 atoms): 13 to 25 s each on 4 vCPUs, summing to 92 s.", "VASP, rVV10 relaxation, 5 runs (80 atoms, spin-polarised): from 92 min (16 k-points, 4 steps) to 9.6 h (32 k-points, 8 steps) on 32 vCPUs, summing to 20 h.", "VASP, rVV10 single point with band energies (80 atoms, 32 k-points, bands at 75 k-points, spin-polarised): 7.1 h on 32 vCPUs (AMD EPYC).", "Together these used 1334 vCPU-hours."]}}